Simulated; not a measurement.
{"material": "amorphous Fe₆₄Co₁₈B₁₀P₈", "nominal_atomic_percent": {"B": 10.0, "Co": 18.0, "Fe": 64.0, "P": 8.0}, "how_its_cells_were_made": "The learned potential PET-OMat-S 1.0 cooled 4 melts of about 100 atoms (starting temperature 2500 to 2800 K) at 68 to 78 K/ps, with its pressure corrected to DFT's, to 45% of their starting temperature, and then to 300 K in a few ps. VASP, in r²SCAN at one k-point, with collinear spin from a ferromagnetic start, then relaxed each glass's atoms and volume at 0 K. So fast a quench leaves more disorder than a real glass has, and the composition may really crystallise or unmix.", "cell": "Number 2 of 4. One cell's values scatter about the glass's.", "atoms_in_the_cell": {"B": 10, "Co": 18, "Fe": 64, "P": 8}, "structure": {"method": "A learned potential's quench, relaxed in r²SCAN by VASP.", "cubic_cell_side_angstrom": 10.338, "positions_angstrom": {"B": [[4.44, 10.29, 3.39], [0.69, 4.57, 7.91], [6.28, 9.2, 6.6], [8.45, 9.71, 3.54], [3.28, 9.88, 6.62], [4.61, 8.48, 9.88], [1.79, 7.39, 9.62], [5.41, 5.25, 9.39], [7.52, 5.23, 6.68], [7.44, 8.69, 2.57]], "Co": [[5.05, 0.85, 1.67], [9.44, 4.4, 9.23], [4.92, 6.52, 2.72], [8.06, 5.53, 0.61], [1.26, 6.6, 1.25], [6.2, 9.75, 10.02], [0.78, 4.67, 5.9], [0.97, 0.38, 2.58], [4.74, 9.88, 5.32], [3.65, 10.26, 9.99], [4.91, 10.28, 7.78], [2.65, 5.97, 3.04], [5.49, 5.37, 7.28], [6.38, 1.0, 5.97], [3.84, 6.54, 8.88], [3.87, 3.79, 9.58], [3.09, 9.81, 2.01], [7.73, 0.14, 1.61]], "Fe": [[5.08, 2.69, 7.45], [8.08, 9.65, 5.64], [9.51, 6.16, 7.45], [8.83, 5.59, 5.09], [5.47, 8.82, 1.86], [2.86, 4.22, 7.38], [1.46, 8.28, 2.97], [8.86, 7.68, 4.01], [5.71, 6.89, 0.31], [9.1, 1.51, 6.03], [2.18, 8.31, 5.91], [7.74, 8.01, 0.45], [2.3, 1.5, 0.74], [3.25, 7.78, 0.86], [5.88, 7.96, 8.38], [3.88, 5.44, 0.89], [9.64, 8.97, 1.88], [8.26, 4.28, 2.95], [9.17, 2.0, 8.77], [8.45, 3.02, 0.86], [3.27, 1.68, 6.15], [2.97, 1.85, 3.02], [3.41, 5.94, 5.36], [5.2, 1.76, 9.76], [1.71, 6.54, 7.49], [9.05, 3.84, 6.94], [7.36, 0.25, 8.01], [9.92, 8.08, 6.17], [0.97, 2.51, 7.14], [0.39, 2.73, 2.55], [6.11, 4.41, 1.02], [0.44, 5.0, 3.34], [0.52, 8.51, 8.35], [2.55, 10.24, 4.45], [6.19, 5.71, 4.86], [6.59, 2.46, 2.53], [10.06, 1.18, 0.79], [10.25, 4.6, 0.99], [3.71, 8.12, 3.81], [7.13, 3.36, 5.06], [1.16, 3.09, 9.52], [10.31, 9.79, 4.51], [1.25, 9.23, 0.38], [6.22, 8.19, 4.3], [4.91, 1.96, 4.38], [8.29, 8.33, 8.18], [2.45, 3.74, 4.5], [4.8, 4.23, 3.29], [2.94, 8.73, 8.39], [2.23, 3.97, 1.65], [1.31, 0.11, 6.63], [9.15, 9.8, 9.83], [1.08, 0.65, 9.01], [8.81, 1.45, 3.47], [6.53, 0.19, 3.65], [7.16, 6.59, 2.58], [1.05, 6.71, 4.78], [7.27, 7.26, 6.33], [7.43, 6.02, 8.75], [0.96, 1.75, 4.74], [4.6, 7.75, 6.38], [6.82, 3.63, 9.14], [9.88, 6.97, 9.91], [1.77, 5.32, 9.63]], "P": [[9.59, 10.21, 7.55], [7.47, 1.28, 10.15], [3.09, 1.87, 8.56], [4.33, 2.96, 1.38], [4.57, 3.94, 5.62], [9.64, 3.38, 4.68], [7.35, 2.45, 7.28], [9.48, 6.54, 2.09]]}}, "density": {"method": "The volume that VASP's r²SCAN gave after the learned potential's quench.", "known_error": "Against 31 measured amorphous metals it was 3% high on average, and its root-mean-square error in a change was 9%.", "g_per_cm3": 7.5}}